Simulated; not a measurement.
{"formula": "Bi2ZnPtO6", "space_group": "P2_1/c", "property": "Bader charges", "method": {"name": "r²SCAN, with Bader's analysis of the density", "program": "our DFT code", "known_error": "In our tests on over 100 crystals, our DFT code's and VASP's mean charges of an element differed by 0.01 e in the median, and by about 0.3 e at most, in perchlorates, where our DFT code's match a calculation with all the electrons."}, "notes": ["A Bader charge is not an oxidation state: in a salt it's usually smaller, and in an alloy it also counts how the atoms share the space.", "Our own script averages the atoms' charges, and gives any maximum of the density on a bond between two like atoms of a non-metal or metalloid to those atoms.", "The values leave out spin–orbit coupling.", "The remaining notes are on the crystal's structure and ground state.", "The gap of an oxide of Zn, Cd, In or tetravalent Sn in r²SCAN is often half the real one."], "values": {"mean_charges_e": {"Bi": 1.96, "Zn": 1.38, "Pt": 1.54, "O": -1.14}, "mean_basin_volumes_Å3": {"Bi": 17.4, "Zn": 9.0, "Pt": 12.4, "O": 11.8}}, "structure": {"cell": {"a": 5.551, "b": 5.816, "c": 9.491, "beta": 124.14}, "sites": [["Bi", "4e", 0.2349, 0.0669, 0.7291], ["Zn", "2a", 0, 0, 0], ["Pt", "2d", 0.5, 0, 0.5], ["O", "4e", 0.1594, 0.0431, 0.256], ["O", "4e", 0.2048, 0.6762, 0.021], ["O", "4e", 0.3509, 0.2274, 0.0657]], "relaxed_in": "r²SCAN", "starting_structure": "a calculated one from the Alexandria database"}, "ground_state": {"method": "r²SCAN", "program": "our DFT code", "energy_above_hull_meV_per_atom": 44, "magnetic_order": "none"}, "run_times": {"this_property": ["Our DFT code, r²SCAN single point with Bader charges (20 atoms, 160 k-points): 15 s on 16 vCPUs (AMD EPYC)."]}}